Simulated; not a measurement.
{"subject": "Diffusion of B along the coincidence interface of Mo(110) with N-terminated TiN(111)", "series": ["Solutes and the host's own atoms diffusing along the coincidence interface of Mo(110) with N-terminated TiN(111), in which the moving element changes", "Diffusion of B along interfaces of Mo (bcc), in which the liner or cap changes"], "method": "Plane-wave PAW r²SCAN, at a cutoff of 510 eV, with no spin–orbit coupling, zero-point energy, tunnelling or entropy. The periodic cell has 174 sites and one defect, 7.7 Å from its images. Its size is fixed, as are the atoms at its second interface, 12.5 Å away through the Mo and 8.9 Å on the other side. The perfect crystal's cell has 128 sites, and meshes that are about as dense. A learned potential proposed the defect's forms and the hops between them, some of several atoms at once, from 4.5 Å into the Mo, where heights are negative, to 1.0 Å beyond the interface. The guest wasn't tried on the sites of the TiN or inside that, where it may lie lower. An optimiser of ours then relaxed on r²SCAN's forces the forms that might be lowest, and the forms and saddles of the lowest routes, aiming at 0.03 eV/Å, on 4 k-points and with a Gaussian smearing of 0.25 eV. Those runs had no spin. Hops in which atoms pass from site to site in a ring round the cell were left out. Each relaxed hop was traced from end to end, in steps that move no atom by more than about 1 Å, so a short one may have no points but its ends and its top. No frequencies were calculated. Each energy is a single point on 27 k-points, with a search for lower electronic states, extrapolated from a smearing of 0.15 eV. There the program solves a few k-points and interpolates to the rest, and the search's trials take a coarser mesh. The other methods are such single points on r²SCAN's deciding structures, on 27 k-points, scaled to their own volume of Mo: PBEsol (480 eV, lengths × 0.9932) and RPBE (480 eV, lengths × 1.008). Lengths, charges and moments are r²SCAN's. A route is a chain of hops that carries B on without end, at least partly along the named direction, and its migration barrier is its highest point over that defect's lowest form. Each activation energy counts from the lowest state in its own cell, so where the interface binds the mover it can have a higher one than the crystal and still carry more. An activation energy adds the cost of forming that defect from the lowest state of B in the same cell, with the host's atoms taken from or given to the perfect crystal. B was made to travel only as an interstitial.", "known_errors": "In random cases without a gap, a second search, twice as hard and on another potential, changed the easiest direction's value by 0.03 eV on average (2% of the mean value), and by over 0.1 eV in 4 of 32, and the other direction's by 0.02 eV on average (1% of the mean value), and by over 0.1 eV in 3 of 32. In tests, mostly of metals' grain boundaries, a new search in a cell of about twice the area changed the easiest direction's value by 0.15 eV on average (8% of the mean value), and by over 0.1 eV in 7 of 12, and the other direction's by 0.13 eV on average (6% of the mean value), and by over 0.1 eV in 3 of 11. One ordered boundary or interface at 0 K isn't a real one, which is more disordered and has many routes.", "lab_check": "This sort missed its lab check, of activation energies along wires' interfaces. Differences between liners or caps were off by 0.39 eV, or 128% of their measured size. Real liners and caps are often amorphous, and ours are crystals.", "clean_interface": {"method": "r²SCAN", "surface_cells_of_wire_and_partner": [14, 13], "angle_between_their_shortest_lattice_vectors_deg": 0.8, "wire_strain_percent": 0, "partner_principal_strains_percent": [0.2, -2.7], "wire_thickness_A": 12.5, "partner_thickness_A": 8.9, "wire_atoms_in_a_full_layer": 14, "wire_atoms_added_at_the_interface": -1, "wires_outer_layers": [{"atoms": 13, "spacing_from_the_partners_first_layer_A": 1.27}], "pairs_across_the_interface": {"Mo-N": {"shortest_A": 2.07, "within_2.7_A": {"pairs_per_nm2": 39.7, "mean_A": 2.13}}, "Mo-Ti": {"shortest_A": 2.92, "within_3.77_A": {"pairs_per_nm2": 39.7, "mean_A": 3.05}}}, "work_of_parting_one_layer_within_the_wire_J_m2": 5.84, "found_by": "learned potentials' searches over translations and the number of the wire's atoms, with the lowest forms relaxed in r²SCAN. The orientation and termination were chosen, and the interface was kept sharp."}, "in_the_perfect_crystal": [{"defect": "B on a site", "searched": {"PET-MAD": {"starts": 5, "forms": 1}, "r²SCAN": {"forms": 1}}, "forms": [{"form": "A", "B": {"neighbours_A": {"Mo": [2.45, 2.46, 2.46, 2.47, 2.63]}, "next_atom_beyond_those_A": 3.0, "Voronoi_volume_A3": 14.9, "from_the_nearest_Mo_site_A": 0.48, "Bader_charge_e": -0.77}, "over_the_lowest_form_eV": {"r²SCAN": 0.0}}], "lowest_form_over_the_lowest_state_of_B_here_eV": {"r²SCAN": 0.35, "PBEsol": 0.19, "RPBE": 0.39}}, {"defect": "B as an interstitial", "searched": {"PET-MAD": {"starts": 18, "forms": 2, "paths": 10}, "r²SCAN": {"forms": 1, "paths": 1}}, "forms": [{"form": "A", "B": {"neighbours_A": {"Mo": [1.98, 1.98, 2.2, 2.2, 2.21, 2.21]}, "next_atom_beyond_those_A": 3.53, "Voronoi_volume_A3": 9.6, "Bader_charge_e": -1.09}, "over_the_lowest_form_eV": {"r²SCAN": 0.0}}], "lowest_form_over_the_lowest_state_of_B_here_eV": {"r²SCAN": 0.0, "PBEsol": 0.0, "RPBE": 0.0}, "main_hops": [{"hop": 1, "between_forms": ["A", "A"], "atoms_that_move_A": [["B", 1.58]], "B_at_the_top": {"neighbours_A": {"Mo": [2.04, 2.04, 2.04, 2.04]}, "next_atom_beyond_those_A": 2.77, "Voronoi_volume_A3": 10.5, "Bader_charge_e": -0.88}, "top_over_its_two_ends_eV": {"r²SCAN": [1.28, 1.28]}, "top_over_the_lowest_form_eV": {"r²SCAN": 1.28}}], "lowest_route_in_any_direction": {"hops_in_a_repeat": 2, "repeat_A": 3.15, "highest_hop": 1, "migration_barrier_eV": {"r²SCAN": 1.28, "PBEsol": 1.24, "RPBE": 1.2}}}], "at_the_interface": [{"defect": "B on a site", "searched": {"PET-MAD": {"starts": 43, "forms": 27}, "r²SCAN": {"forms": 5}}, "forms": [{"form": "A", "B": {"height_A": -1.61, "neighbours_A": {"Mo": [2.09, 2.17, 2.18, 2.29, 2.36]}, "next_atom_beyond_those_A": 2.71, "Voronoi_volume_A3": 12.6, "from_the_nearest_Mo_site_A": 1.46, "Bader_charge_e": -0.84}, "over_the_lowest_form_eV": {"r²SCAN": 0.0}}], "lowest_form_over_the_lowest_state_of_B_here_eV": {"r²SCAN": 0.9, "RPBE": 0.84}}, {"defect": "B as an interstitial", "searched": {"PET-MAD": {"starts": 224, "forms": 128, "paths": 820}, "r²SCAN": {"forms": 16, "paths": 11, "further_tops_looked_at": 23}}, "forms": [{"form": "A", "B": {"height_A": -1.82, "neighbours_A": {"Mo": [2.07, 2.08, 2.13, 2.13, 2.14, 2.21]}, "next_atom_beyond_those_A": 2.92, "Voronoi_volume_A3": 9.6, "Bader_charge_e": -1.18}, "over_the_lowest_form_eV": {"r²SCAN": 0.0}}, {"form": "B", "B": {"height_A": -1.83, "neighbours_A": {"Mo": [2.06, 2.09, 2.12, 2.16, 2.16, 2.22]}, "next_atom_beyond_those_A": 2.91, "Voronoi_volume_A3": 9.7, "Bader_charge_e": -1.17}, "over_the_lowest_form_eV": {"r²SCAN": 0.04}}, {"form": "C", "B": {"height_A": -1.81, "neighbours_A": {"Mo": [2.05, 2.1, 2.11, 2.14, 2.15, 2.2]}, "next_atom_beyond_those_A": 2.93, "Voronoi_volume_A3": 9.6, "Bader_charge_e": -1.17}, "over_the_lowest_form_eV": {"r²SCAN": 0.06}}, {"form": "D", "B": {"height_A": -1.82, "neighbours_A": {"Mo": [2.04, 2.1, 2.11, 2.13, 2.17, 2.2]}, "next_atom_beyond_those_A": 2.95, "Voronoi_volume_A3": 9.6, "Bader_charge_e": -1.17}, "over_the_lowest_form_eV": {"r²SCAN": 0.21}}, {"form": "E", "B": {"height_A": -2.09, "neighbours_A": {"Mo": [2.06, 2.16, 2.21, 2.26, 2.28, 2.37, 2.56]}, "next_atom_beyond_those_A": 2.96, "Voronoi_volume_A3": 10.5, "Bader_charge_e": -1.09}, "over_the_lowest_form_eV": {"r²SCAN": 0.27}}, {"form": "F", "B": {"height_A": -1.84, "neighbours_A": {"Mo": [2.08, 2.08, 2.1, 2.12, 2.26, 2.28], "N": [2.59]}, "next_atom_beyond_those_A": 3.16, "Voronoi_volume_A3": 9.9, "Bader_charge_e": -1.06}, "over_the_lowest_form_eV": {"r²SCAN": 0.31}}, {"form": "G", "B": {"height_A": -1.82, "neighbours_A": {"Mo": [2.02, 2.04, 2.16, 2.16, 2.23, 2.26], "N": [2.57]}, "next_atom_beyond_those_A": 3.43, "Voronoi_volume_A3": 9.7, "Bader_charge_e": -1.05}, "over_the_lowest_form_eV": {"r²SCAN": 0.74}}, {"form": "H", "B": {"height_A": -1.83, "neighbours_A": {"Mo": [2.0, 2.07, 2.13, 2.15, 2.22, 2.22]}, "next_atom_beyond_those_A": 2.92, "Voronoi_volume_A3": 9.7, "Bader_charge_e": -1.15}, "over_the_lowest_form_eV": {"r²SCAN": 0.75}}, {"form": "I", "B": {"height_A": -1.81, "neighbours_A": {"Mo": [1.98, 2.0, 2.22, 2.23, 2.24, 2.27]}, "next_atom_beyond_those_A": 2.6, "Voronoi_volume_A3": 9.9, "Bader_charge_e": -1.02}, "over_the_lowest_form_eV": {"r²SCAN": 1.24}}], "lowest_form_over_the_lowest_state_of_B_here_eV": {"r²SCAN": 0.0, "PBEsol": 0.0, "RPBE": 0.0}, "main_hops": [{"hop": 1, "between_forms": ["B", "E"], "atoms_that_move_A": [["B", 3.26]], "B_at_the_top": {"height_A": -1.82, "neighbours_A": {"Mo": [2.06, 2.06, 2.07, 2.13]}, "next_atom_beyond_those_A": 2.55, "Voronoi_volume_A3": 11.1, "Bader_charge_e": -0.9}, "top_over_its_two_ends_eV": {"r²SCAN": [1.68, 1.45]}, "top_over_the_lowest_form_eV": {"r²SCAN": 1.72}}, {"hop": 2, "between_forms": ["H", "I"], "atoms_that_move_A": [["B", 1.49]], "B_at_the_top": {"height_A": -1.86, "neighbours_A": {"Mo": [2.03, 2.06, 2.06, 2.15]}, "next_atom_beyond_those_A": 2.64, "Voronoi_volume_A3": 10.7, "Bader_charge_e": -0.91}, "top_over_its_two_ends_eV": {"r²SCAN": [1.33, 0.84]}, "top_over_the_lowest_form_eV": {"r²SCAN": 2.08}}, {"hop": 3, "between_forms": ["G", "F"], "atoms_that_move_A": [["B", 2.94]], "B_at_the_top": {"height_A": -1.9, "neighbours_A": {"Mo": [1.98, 1.99, 2.19, 2.25, 2.34]}, "next_atom_beyond_those_A": 2.81, "Voronoi_volume_A3": 11.2, "Bader_charge_e": -0.86}, "top_over_its_two_ends_eV": {"r²SCAN": [1.35, 1.78]}, "top_over_the_lowest_form_eV": {"r²SCAN": 2.09}}, {"hop": 4, "between_forms": ["D", "B"], "atoms_that_move_A": [["B", 2.89]], "B_at_the_top": {"height_A": -1.82, "neighbours_A": {"Mo": [1.97, 2.0, 2.16, 2.24]}, "next_atom_beyond_those_A": 2.61, "Voronoi_volume_A3": 11.1, "Bader_charge_e": -0.85}, "top_over_its_two_ends_eV": {"r²SCAN": [1.89, 2.05]}, "top_over_the_lowest_form_eV": {"r²SCAN": 2.09}}], "lowest_route_along_[-111]": {"hops_in_a_repeat": 7, "repeat_A": {"[-111]": 1.82, "[1-12]": 12.86}, "highest_hop": 4, "migration_barrier_eV": {"r²SCAN": 2.09, "PBEsol": 2.03, "RPBE": 1.94}}, "lowest_route_along_[1-12]": {"hops_in_a_repeat": 7, "repeat_A": {"[-111]": 1.82, "[1-12]": 12.86}, "highest_hop": 4, "migration_barrier_eV": {"r²SCAN": 2.09, "PBEsol": 2.03, "RPBE": 1.94}}}], "result": {"in the perfect crystal": {"carried_in_r²SCAN_by": "B as an interstitial", "activation_energy_eV": {"r²SCAN": 1.28, "PBEsol": 1.24, "RPBE": 1.2}}, "along [-111]": {"carried_in_r²SCAN_by": "B as an interstitial", "activation_energy_eV": {"r²SCAN": 2.09, "PBEsol": 2.03, "RPBE": 1.94}}, "along [1-12]": {"carried_in_r²SCAN_by": "B as an interstitial", "activation_energy_eV": {"r²SCAN": 2.09, "PBEsol": 2.03, "RPBE": 1.94}}, "segregation_energy_eV_negative_if_bound": {"r²SCAN": -1.65, "PBEsol": -1.54, "RPBE": -1.46}, "easiest_top_over_the_lowest_state_in_the_perfect_crystal_eV": {"r²SCAN": 0.45, "PBEsol": 0.49, "RPBE": 0.49}, "easiest_direction_less_the_perfect_crystal_eV": {"r²SCAN": 0.81, "PBEsol": 0.79, "RPBE": 0.74}, "agreement": "The methods agree on the sign. In r²SCAN, PBEsol and RPBE the activation energy is higher along the interface. They span 0.07 eV, or 9% of the largest.", "with_the_segregation_energy_counted": {"about": "That difference plus the segregation energy is the change in the activation energy of the flux of B, while it's dilute and in equilibrium with the perfect crystal. A strongly bound one soon fills its sites, and then gains less.", "easiest_direction_less_the_perfect_crystal_eV": {"r²SCAN": -0.84, "PBEsol": -0.75, "RPBE": -0.71}, "agreement": "The methods agree on the sign. In r²SCAN, PBEsol and RPBE that flux has a lower activation energy along the interface. They span 0.13 eV, or 15% of the largest."}, "log10_rates": {"about": "The common logarithm of (kT/h) exp(−E/kT), per second, with that activation energy as E. The prefactor is assumed, and entropies and correlation are left out, so it may be off by a few powers of ten.", "at_100_C": {"easiest direction": {"r²SCAN": -15.3, "PBEsol": -14.5, "RPBE": -13.3, "spread": 2.0}, "perfect crystal": {"r²SCAN": -4.4, "PBEsol": -3.9, "RPBE": -3.3, "spread": 1.1}}, "at_400_C": {"easiest direction": {"r²SCAN": -2.5, "PBEsol": -2.1, "RPBE": -1.4, "spread": 1.1}, "perfect crystal": {"r²SCAN": 3.6, "PBEsol": 3.9, "RPBE": 4.2, "spread": 0.6}}}}, "structures": {"of": "B as an interstitial, at the interface, relaxed in r²SCAN", "cell_A": [[7.2762, 2.5725, 0.0], [-1.819, 12.8626, 0.0], [-0.2757, -3.5504, 21.373]], "interface_at_z_A": 10.69, "symbols": "Mo Mo Mo Mo Mo Mo Mo Mo Mo Mo Mo Mo Mo Mo Ti Ti Ti Ti Ti Ti Ti Ti Ti Ti Ti Ti Ti N N N N N N N N N N N N N Mo Mo Mo Mo Mo Mo Mo Mo Mo Mo Mo Mo Mo Mo Mo Mo Mo Mo Mo Mo Mo Mo Mo Mo Mo Mo Mo Mo Mo Mo Mo Mo Mo Mo Mo Mo Mo Mo Mo Mo Mo Mo Mo Mo Mo Mo Mo Mo Mo Mo Mo Mo Mo Mo Mo Mo Mo Mo Mo Mo Mo Mo Mo Mo Mo Mo Mo Mo Mo N N N N N N N N N N N N N Ti Ti Ti Ti Ti Ti Ti Ti Ti Ti Ti Ti Ti N N N N N N N N N N N N N Ti Ti Ti Ti Ti Ti Ti Ti Ti Ti Ti Ti Ti N N N N N N N N N N N N N B", "lowest_form_A": [[0.17, -1.53, 20.12], [2.06, 1.15, 20.24], [1.33, 3.85, 20.05], [0.17, 6.25, 20.3], [-0.51, 8.81, 20.2], [4.74, 1.13, 20.18], [4.04, 3.88, 20.07], [2.88, 6.5, 20.07], [2.16, 9.01, 20.38], [2.93, -1.48, 20.13], [-0.61, 1.15, 20.23], [5.77, 6.43, 20.09], [4.79, 8.9, 20.29], [3.94, 11.4, 20.16], [2.83, 3.33, 17.45], [4.36, 0.82, 17.39], [-0.11, 3.31, 17.48], [1.45, 0.79, 17.41], [2.94, -1.74, 17.41], [2.66, 8.5, 17.61], [5.78, 3.34, 17.44], [0.02, -1.74, 17.38], [-0.28, 8.52, 17.5], [1.27, 5.95, 17.57], [4.05, 11.1, 17.44], [5.62, 8.5, 17.55], [4.22, 5.9, 17.51], [1.36, 2.38, 18.62], [2.94, -0.0, 18.64], [5.66, 4.89, 18.73], [-0.02, -0.08, 18.58], [1.49, -2.5, 18.74], [1.12, 7.73, 18.94], [4.29, 2.44, 18.58], [5.9, 0.07, 18.74], [5.4, 10.4, 18.83], [-0.1, 4.89, 18.77], [2.53, 10.4, 18.79], [4.31, 7.5, 18.8], [2.76, 4.92, 18.72], [6.9, 3.45, 1.04], [1.47, 3.45, 1.0], [0.53, 6.07, 1.0], [-0.38, 8.6, 1.1], [-1.29, 11.2, 1.11], [4.18, 3.46, 1.03], [3.25, 6.07, 0.96], [2.37, 8.63, 1.01], [1.44, 11.18, 1.12], [2.34, 0.9, 1.07], [6.0, 6.05, 0.96], [5.08, 8.65, 1.0], [4.18, 11.17, 1.1], [3.26, 13.79, 1.14], [2.33, 12.48, 3.31], [5.97, 2.2, 3.29], [5.07, 4.77, 3.26], [4.2, 7.34, 3.25], [3.27, 9.91, 3.28], [-0.4, 12.49, 3.29], [0.51, 2.21, 3.27], [-0.36, 4.77, 3.24], [6.0, 9.9, 3.28], [5.07, 12.48, 3.32], [3.24, 2.2, 3.28], [2.36, 4.77, 3.24], [1.47, 7.34, 3.27], [0.53, 9.9, 3.3], [1.41, 11.19, 5.5], [3.24, 13.76, 5.5], [4.17, 3.5, 5.48], [3.28, 6.06, 5.48], [2.36, 8.63, 5.48], [-1.31, 11.19, 5.49], [6.9, 3.49, 5.48], [6.01, 6.06, 5.5], [5.1, 8.64, 5.46], [4.15, 11.19, 5.5], [2.34, 0.91, 5.5], [1.45, 3.49, 5.48], [0.54, 6.05, 5.47], [-0.41, 8.64, 5.48], [0.45, 9.92, 7.75], [2.26, 12.44, 7.75], [3.26, 2.16, 7.7], [2.48, 4.81, 7.73], [1.32, 7.47, 7.65], [5.0, 12.44, 7.75], [5.95, 2.16, 7.69], [5.21, 4.79, 7.74], [4.28, 7.39, 7.71], [3.23, 9.9, 7.74], [1.36, -0.41, 7.72], [0.59, 2.22, 7.74], [-0.27, 4.82, 7.71], [-1.32, 7.34, 7.74], [-0.24, 8.45, 10.02], [1.3, 11.04, 10.02], [1.6, 0.75, 10.07], [2.83, 3.28, 10.05], [1.14, 5.87, 10.06], [4.18, 11.03, 10.03], [4.58, 0.78, 10.05], [4.28, 5.79, 10.11], [2.65, 8.49, 10.02], [-1.59, 11.06, 10.01], [5.85, 3.27, 10.08], [-0.13, 3.31, 10.07], [5.57, 8.44, 10.05], [4.17, 12.78, 11.3], [5.6, 10.17, 11.34], [3.06, -0.07, 11.29], [2.7, 10.19, 11.34], [4.13, 7.61, 11.35], [5.75, 5.04, 11.39], [-0.2, 10.18, 11.31], [1.22, 7.61, 11.34], [2.72, 5.07, 11.35], [4.34, 2.54, 11.31], [-0.24, 5.03, 11.39], [1.37, 2.52, 11.33], [0.08, -0.06, 11.3], [5.86, 1.65, 12.52], [-1.7, 9.33, 12.57], [2.9, 1.66, 12.54], [2.65, 11.91, 12.54], [4.15, 9.33, 12.61], [5.66, 6.78, 12.63], [1.53, -0.93, 12.53], [1.22, 9.34, 12.6], [2.73, 6.77, 12.62], [4.26, 4.22, 12.6], [-0.2, 6.76, 12.62], [1.32, 4.22, 12.61], [-0.06, 1.67, 12.57], [4.4, 0.78, 13.72], [4.11, 11.05, 13.78], [1.46, 0.77, 13.73], [1.18, 11.06, 13.76], [2.69, 8.48, 13.81], [4.21, 5.92, 13.81], [0.07, -1.8, 13.74], [-0.23, 8.48, 13.8], [1.27, 5.92, 13.82], [2.83, 3.35, 13.77], [5.61, 8.49, 13.82], [-0.11, 3.35, 13.8], [5.79, 3.34, 13.75], [4.34, 2.49, 14.98], [5.88, -0.1, 15.0], [1.39, 2.47, 14.99], [2.95, -0.09, 14.98], [2.66, 10.19, 15.05], [4.16, 7.62, 15.09], [0.01, -0.09, 14.98], [-0.28, 10.19, 15.02], [1.24, 7.62, 15.1], [2.76, 5.05, 15.04], [5.59, 10.2, 15.07], [-0.18, 5.05, 15.07], [5.71, 5.05, 15.01], [2.88, 1.64, 16.19], [4.42, -0.93, 16.22], [-0.06, 1.63, 16.21], [1.49, -0.93, 16.19], [1.2, 9.35, 16.3], [2.72, 6.77, 16.34], [5.82, 1.64, 16.18], [-1.74, 9.35, 16.25], [-0.21, 6.77, 16.34], [1.32, 4.2, 16.28], [4.12, 9.34, 16.34], [5.66, 6.77, 16.31], [4.27, 4.2, 16.24], [2.74, 6.6, 8.87]], "top_of_the_easiest_route_A": [[0.17, -1.53, 20.12], [2.06, 1.15, 20.24], [1.33, 3.85, 20.05], [0.17, 6.25, 20.3], [-0.51, 8.81, 20.2], [4.74, 1.13, 20.18], [4.04, 3.88, 20.07], [2.88, 6.5, 20.07], [2.16, 9.01, 20.38], [2.93, -1.48, 20.13], [-0.61, 1.15, 20.23], [5.77, 6.43, 20.09], [4.79, 8.9, 20.29], [3.94, 11.4, 20.16], [2.83, 3.33, 17.45], [4.36, 0.82, 17.39], [-0.11, 3.31, 17.48], [1.45, 0.79, 17.41], [2.94, -1.74, 17.41], [2.66, 8.5, 17.61], [5.78, 3.34, 17.44], [0.02, -1.74, 17.38], [-0.28, 8.52, 17.5], [1.27, 5.95, 17.57], [4.05, 11.1, 17.44], [5.62, 8.5, 17.55], [4.22, 5.9, 17.51], [1.36, 2.38, 18.62], [2.94, -0.0, 18.64], [5.66, 4.89, 18.73], [-0.02, -0.08, 18.58], [1.49, -2.5, 18.74], [1.12, 7.73, 18.94], [4.29, 2.44, 18.58], [5.9, 0.07, 18.74], [5.4, 10.4, 18.83], [-0.1, 4.89, 18.77], [2.53, 10.4, 18.79], [4.31, 7.5, 18.8], [2.76, 4.92, 18.72], [6.87, 3.43, 1.04], [1.44, 3.43, 1.0], [0.49, 6.06, 0.99], [-0.43, 8.59, 1.09], [-1.33, 11.18, 1.11], [4.15, 3.44, 1.02], [3.22, 6.05, 0.95], [2.33, 8.62, 1.01], [1.4, 11.17, 1.12], [2.31, 0.88, 1.07], [5.97, 6.03, 0.96], [5.04, 8.64, 1.0], [4.14, 11.16, 1.1], [3.23, 13.77, 1.14], [2.27, 12.45, 3.32], [5.9, 2.16, 3.29], [5.0, 4.73, 3.24], [4.12, 7.3, 3.22], [3.2, 9.88, 3.28], [-0.47, 12.45, 3.3], [0.44, 2.16, 3.26], [-0.44, 4.73, 3.22], [5.93, 9.87, 3.27], [5.0, 12.45, 3.33], [3.17, 2.16, 3.28], [2.28, 4.72, 3.21], [1.38, 7.31, 3.24], [0.45, 9.88, 3.3], [1.32, 11.15, 5.5], [3.15, 13.72, 5.5], [4.08, 3.44, 5.47], [3.12, 5.96, 5.38], [2.2, 8.6, 5.44], [-1.4, 11.14, 5.51], [6.8, 3.44, 5.49], [5.89, 6.01, 5.45], [4.98, 8.58, 5.43], [4.06, 11.14, 5.51], [2.25, 0.86, 5.49], [1.34, 3.43, 5.46], [0.42, 6.0, 5.46], [-0.5, 8.57, 5.52], [0.37, 9.83, 7.77], [2.17, 12.4, 7.74], [3.12, 2.13, 7.69], [2.32, 4.74, 7.73], [1.29, 7.32, 7.72], [4.92, 12.39, 7.77], [5.81, 2.12, 7.72], [5.02, 4.76, 7.71], [3.88, 7.22, 7.38], [3.1, 9.88, 7.71], [1.26, -0.46, 7.74], [0.43, 2.14, 7.69], [-0.35, 4.76, 7.67], [-1.46, 7.22, 7.8], [-0.18, 8.46, 10.06], [1.32, 11.03, 10.02], [1.65, 0.76, 10.04], [2.95, 3.31, 10.08], [1.35, 5.88, 10.08], [4.15, 11.06, 10.03], [4.6, 0.77, 10.02], [4.24, 5.85, 10.07], [2.8, 8.4, 10.02], [-1.59, 11.06, 10.02], [5.95, 3.33, 10.06], [-0.07, 3.3, 10.05], [5.82, 8.54, 10.43], [4.19, 12.79, 11.31], [5.6, 10.31, 11.41], [3.09, -0.08, 11.28], [2.73, 10.15, 11.32], [4.19, 7.63, 11.42], [5.75, 5.11, 11.34], [-0.18, 10.2, 11.32], [1.32, 7.64, 11.34], [2.8, 5.07, 11.37], [4.44, 2.52, 11.29], [-0.02, 4.99, 11.44], [1.44, 2.53, 11.3], [0.14, -0.05, 11.29], [5.9, 1.66, 12.52], [-1.68, 9.36, 12.6], [2.95, 1.66, 12.52], [2.68, 11.92, 12.54], [4.19, 9.36, 12.64], [5.71, 6.8, 12.63], [1.57, -0.92, 12.53], [1.26, 9.35, 12.6], [2.78, 6.8, 12.64], [4.32, 4.24, 12.59], [-0.14, 6.79, 12.64], [1.38, 4.23, 12.63], [-0.0, 1.68, 12.56], [4.43, 0.78, 13.72], [4.13, 11.07, 13.8], [1.5, 0.79, 13.72], [1.21, 11.06, 13.76], [2.72, 8.49, 13.83], [4.26, 5.93, 13.82], [0.1, -1.78, 13.75], [-0.2, 8.49, 13.82], [1.32, 5.93, 13.84], [2.88, 3.35, 13.77], [5.66, 8.5, 13.84], [-0.08, 3.36, 13.81], [5.82, 3.36, 13.74], [4.36, 2.5, 14.98], [5.89, -0.08, 15.01], [1.42, 2.47, 15.0], [2.97, -0.08, 14.98], [2.67, 10.2, 15.06], [4.2, 7.63, 15.11], [0.03, -0.08, 14.98], [-0.26, 10.21, 15.03], [1.27, 7.63, 15.12], [2.8, 5.05, 15.06], [5.62, 10.21, 15.08], [-0.13, 5.05, 15.09], [5.74, 5.05, 15.02], [2.9, 1.64, 16.19], [4.43, -0.92, 16.22], [-0.05, 1.63, 16.21], [1.5, -0.92, 16.19], [1.21, 9.35, 16.31], [2.74, 6.77, 16.35], [5.84, 1.65, 16.18], [-1.73, 9.36, 16.26], [-0.2, 6.77, 16.35], [1.34, 4.2, 16.29], [4.14, 9.35, 16.34], [5.68, 6.77, 16.31], [4.29, 4.2, 16.24], [5.14, 7.5, 8.86]]}, "run_times": ["search for forms and paths on the learned potential PET-MAD, 17 runs (128 to 175 atoms): 2 to 1,475 s each on 8 vCPUs (AMD EPYC, Intel Xeon).", "search for forms and paths on the learned potential PET-MAD (175 atoms): 15,290 s on 16 vCPUs (AMD EPYC).", "force constants on the learned potential PET-MAD, from which DFT's optimiser starts, 12 runs (174 to 175 atoms): 46 to 297 s each on 8 vCPUs (AMD EPYC, Intel Xeon).", "r²SCAN relaxations of forms, paths and saddles in the DFT code, 14 runs (174 to 175 atoms): 24 to 329 s each on one H100.", "r²SCAN single point, with a search for lower electronic states, in the DFT code, 17 runs (128 to 175 atoms): 34 to 64 s each on one H100.", "PBEsol stresses of the perfect crystal, for its lattice, in the DFT code (1 atoms): 5 s on 16 vCPUs (AMD EPYC).", "PBEsol single point, with a search for lower electronic states, in the DFT code, 8 runs (128 to 175 atoms): 28 to 37 s each on one H100.", "RPBE stresses of the perfect crystal, for its lattice, in the DFT code (1 atoms): 4 s on 16 vCPUs (AMD EPYC).", "RPBE single point, with a search for lower electronic states, in the DFT code, 8 runs (128 to 175 atoms): 18 to 42 s each on one H100.", "r²SCAN single point, with a search for lower electronic states, in the DFT code (174 atoms): 44 s on one H200.", "PBEsol single point, with a search for lower electronic states, in the DFT code (174 atoms): 28 s on one H200.", "RPBE single point, with a search for lower electronic states, in the DFT code (174 atoms): 24 s on one H200.", "r²SCAN relaxations of forms, paths and saddles in the DFT code, 3 runs (128 to 129 atoms): 815 to 1,169 s each on 8 vCPUs (Intel Xeon).", "r²SCAN single point, with a search for lower electronic states, in the DFT code (128 atoms): 387 s on 16 vCPUs (AMD EPYC).", "PBEsol single point, with a search for lower electronic states, in the DFT code (128 atoms): 217 s on 16 vCPUs (AMD EPYC).", "RPBE single point, with a search for lower electronic states, in the DFT code (128 atoms): 160 s on 16 vCPUs (AMD EPYC)."]}